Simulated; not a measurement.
{"formula": "Cs2Pb(OH)6", "space_group": "R-3", "property": "band gap", "method": {"name": "HSE06, without phonons or spin–orbit coupling, but for the values that name the coupling", "program": "dft", "known_error": "In our tests on 150 semiconductors to which it gave 1 to 4 eV, HSE06 missed the measured gap by 0.3 eV on average, and was up to about 1 eV too narrow in ionic ones."}, "notes": ["The change that spin–orbit coupling makes to the gap is from HSE06 made self-consistent with it.", "Coordinates of k are in the reciprocal axes of the conventional cell."], "structure": {"cell": {"a": 7.23, "c": 13.25}, "sites": [["Cs", "6c", 0, 0, 0.2978], ["Pb", "3a", 0, 0, 0], ["O", "18f", 0.0556, 0.4731, 0.7634], ["H", "18f", 0.0251, 0.5717, 0.7998]], "relaxed_in": "r²SCAN", "starting_structure": "a calculated one, made by putting other elements into a structure from the Materials Project or the Crystallography Open Database and relaxing it with the learned potential PET-OMat"}, "values": {"band_gap_eV": 3.85, "gap_type": "indirect", "valence_top_at": "zone-boundary point k = (0.5, 0, 0.5)", "conduction_bottom_at": "Γ", "least_direct_gap_eV": 3.93, "least_direct_gap_at": "Γ", "band_gap_with_spin_orbit_eV": 3.86, "least_direct_gap_with_spin_orbit_eV": 3.92}, "ground_state": {"method": "r²SCAN", "program": "dft", "energy_above_hull_meV_per_atom": 0, "band_gap_eV": 2.86, "band_gap_with_spin_orbit_eV": 2.86, "magnetic_order": "none"}, "run_times": {"this_property": ["HSE06 single point with band energies, 2 runs (15 atoms): 10 s (3×3×3 k-mesh, bands at 1 k-point) and 12 s (50 k-points, bands at 2 k-points) on 16 vCPUs (AMD EPYC).", "HSE06+SOC single point with band energies (15 atoms, 3×3×3 k-mesh, bands at 1 k-point): 30 s on 16 vCPUs (AMD EPYC).", "Together these used 14 vCPU-minutes."]}}